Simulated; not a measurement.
{"formula": "Pt4AuIn", "space_group": "P2_1/m", "property": "orbital make-up of the electronic states", "method": {"name": "r²SCAN, with Löwdin's projections of the states", "program": "our DFT code", "known_error": "In our tests on 61 crystals, our DFT code and VASP agreed within 0.05 eV on a centre and 1 point on a share nine times in ten, but another choice of orbitals often changes a share by 10 to 60% of itself, and typically moves a centre by 0.1 eV, or by 0.3 for an early metal's d and 0.7 for a metal's p."}, "notes": ["Our DFT code projects the states on free atoms' orbitals, made orthogonal by Löwdin's method, and our own script averages over energy, so counts and shares are approximate.", "A shell's centre is the mean energy of the middle 80% of its filled states, over all its element's atoms, and its marks are the means around their 10% and 90% points. Its count includes its share of the bonds, so a formally empty shell has one too.", "Energies are from the Fermi level, and states are counted down to −12 eV, or −17 for In 5s and In 5p. A shell may have gaps between its marks, so its centre is a mean and needn't be a level. Weight in a distant band can pull a mark far out, and the centre too.", "Densities of states are of both spins, and are converged to about 5%, except beside narrow peaks and in dips. Those at the Fermi level are averaged over about 0.1 eV, so beside a steep edge they take in its tail.", "The rest of the states lies in shells that aren't named, such as most elements' outer s, or in no orbital, as between the atoms. Most metals' empty p shells aren't projected on, so their neighbours' counts and shares take in part of that weight.", "These states are calculated without spin–orbit coupling, which would split Au 5d, In 5p and Pt 5d."], "structure": {"cell": {"a": 4.867, "b": 5.711, "c": 7.027, "beta": 92.22}, "sites": [["Pt", "2a", 0, 0, 0], ["Pt", "2e", 0.4972, 0.25, 0.9995], ["Pt", "4f", 0.3256, 0.0006, 0.6725], ["Au", "2e", 0.8233, 0.25, 0.6635], ["In", "2e", 0.179, 0.25, 0.3342]], "relaxed_in": "r²SCAN", "starting_structure": "a calculated one from the Alexandria database"}, "values": {"filled_shells": {"Pt 5d": {"electrons_per_atom": 9.0, "centre_eV": -3.03, "lower_mark_eV": -5.7, "upper_mark_eV": -0.8}, "Au 5d": {"electrons_per_atom": 9.6, "centre_eV": -4.61, "lower_mark_eV": -6.2, "upper_mark_eV": -1.8}, "In 5s": {"electrons_per_atom": 1.1, "centre_eV": -6.91, "lower_mark_eV": -9.2, "upper_mark_eV": -1.6}, "In 5p": {"electrons_per_atom": 2.2, "centre_eV": -4.7, "lower_mark_eV": -7.5, "upper_mark_eV": -1.4}}, "states_at_the_fermi_level_per_eV_per_atom": 0.61, "mean_states_per_eV_per_atom_in_ranges_from_the_fermi_level": {"−1.5 to 0 eV": 1.08, "−0.3 to 0 eV": 0.76, "0 to 0.3 eV": 0.48, "0 to 1.5 eV": 0.35}, "shares_at_the_fermi_level_percent": {"Pt 5d": 80, "In 5p": 4, "Au 5d": 3, "In 5s": 3, "the rest": 9}, "states_at_the_fermi_level_per_eV_per_atom_of_its_element": {"Pt 5d": 0.73, "Au 5d": 0.13, "In 5s": 0.11, "In 5p": 0.16}}, "ground_state": {"method": "r²SCAN", "program": "our DFT code", "energy_above_hull_meV_per_atom": 51, "magnetic_order": "none"}, "notes_on_the_results": {"notes": ["Within 1.5 eV of the Fermi level the density of states, per eV and atom and averaged over about 0.1 eV, is highest (1.42) at −1.40 eV. Within 1.5 eV of the Fermi level it is lowest (0.30) at +1.15 eV."]}, "run_times": {"this_property": ["Our DFT code, r²SCAN single point with density of states (12 atoms, 210 k-points, 1,680-point k-mesh for the density of states): 2.1 min on 16 vCPUs (Intel Xeon)."]}}